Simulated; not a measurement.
{"formula": "UO3", "space_group": "I4_1/amd", "property": "effective masses", "method": {"name": "r²SCAN without spin–orbit coupling or phonons, as the bare bands' conductivity masses, averaged over each edge's carriers at 300 K", "program": "The DFT code and BoltzTraP2 26.3.1"}, "notes": ["A carrier's mass is the harmonic mean over directions.", "The distance to the next band is the least at one k-point, among the states within 0.1 eV of the edge.", "Values are capped at 50 mₑ. A heavier mass is only rough, and the interpolation's noise can make it far too light.", "In reality an actinide's 5f bands are much changed by spin–orbit coupling and by correlation, which are left out, so the figures for any edge that is made of them are only a rough guide.", "Coordinates of k are in the reciprocal axes of the conventional cell.", "The remaining notes are on the crystal's structure and ground state.", "A real form can lie above another if it is made at high pressure or temperature. DFT can also misrank two forms, as r²SCAN puts rutile above anatase, and hcp Co above bcc.", "Where empty 5f levels set the gap, that in r²SCAN can be far narrower than a hybrid functional's, and we haven't tested it against measurement.", "With spin–orbit coupling a gap in r²SCAN is usually too narrow, so it needn't be nearer the real one than the gap without."], "caution": "Some of these results are doubtful; see the notes after them.", "structure": {"origin_choice": 2, "cell": {"a": 6.941, "c": 19.967}, "sites": [["U", "8c", 0, 0, 0], ["U", "8e", 0, 0.25, 0.1874], ["O", "16h", 0, 0.0071, 0.4338], ["O", "16h", 0, 0.0485, 0.0923], ["O", "16h", 0, 0.0554, 0.7652]], "relaxed_in": "r²SCAN", "starting_structure": "a measured one from the Crystallography Open Database"}, "values": {"electron_mass_mₑ": 11, "electron_masses_by_direction_mₑ": {"in the ab plane": 7.1, "along c": "over 50"}, "electron_density_of_states_mass_mₑ": 12, "effective_density_of_conduction_states_at_300_K_per_cm3": 1e+21, "conduction_bottom_at": "Γ", "distance_to_the_next_conduction_band_eV": 0.0, "hole_mass_mₑ": 16, "hole_masses_by_direction_mₑ": {"in the ab plane": 14, "along c": 23}, "hole_density_of_states_mass_mₑ": 15, "effective_density_of_valence_states_at_300_K_per_cm3": 1.5e+21, "valence_top_at": "zone-boundary point k = (0.5, 0, 0.5)", "distance_to_the_next_valence_band_eV": 0.0}, "ground_state": {"method": "r²SCAN", "program": "dft", "energy_above_hull_meV_per_atom": 34, "magnetic_order": "none"}, "notes_on_the_results": {"notes": ["Electrons, whose edge lies at Γ: 7.06 mₑ in the ab plane and 890 along c, with a harmonic mean of 10.5. Their density-of-states mass, with all bands and valleys, is 11.8 mₑ. At the edge's own wavevector, the next band lies 0.02 eV higher. Among the states within 0.1 eV of the edge, that vertical distance falls to zero.", "The remaining notes are on the crystal's structure and ground state.", "The crystal's relaxation began in space group Fddd with 32 atoms in the primitive cell, and ended within 0.03 Å of the higher symmetry of space group I4_1/amd.", "The crystal lies 34 meV per atom above another structure of this formula, one from our own calculations in space group I4/mmm."], "on_the_method": {"known_error": "We have no test on bands as narrow as its electrons' and holes', whose masses depend strongly on the functional, and whose real carriers often hop as small polarons."}}, "run_times": {"this_property": ["r²SCAN single point with band energies, 6 runs (32 atoms, 32 k-points): from 16 s (bands at 32 k-points) to 3.1 min (bands at 320 k-points) on 16 vCPUs, summing to 7.8 min.", "r²SCAN single point with band energies (32 atoms, 32 k-points, bands at 1 k-point): 31 s on 4 vCPUs (Intel Xeon).", "BoltzTraP2, band interpolation and Boltzmann transport (32 atoms, 27 bands, 407 irreducible k-points): 21 s on 4 vCPUs (AMD EPYC).", "Together these used 2.1 vCPU-hours."]}}